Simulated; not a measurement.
{"formula": "RbCdHfF7", "space_group": "Cmcm", "property": "Bader charges", "method": {"name": "r²SCAN, with Bader's analysis of the density", "program": "our DFT code", "known_error": "In our tests on over 100 crystals, our DFT code's and VASP's mean charges of an element differed by 0.01 e in the median, and by about 0.3 e at most, in perchlorates, where our DFT code's match a calculation with all the electrons."}, "notes": ["A Bader charge is not an oxidation state: in a salt it's usually smaller, and in an alloy it also counts how the atoms share the space.", "Our own script averages the atoms' charges, and gives any maximum of the density on a bond between two like atoms of a non-metal or metalloid to those atoms.", "The values leave out spin–orbit coupling.", "The remaining notes are on the crystal's structure and ground state.", "The gap of a halide in r²SCAN is typically 25 to 35% too narrow, by our tests."], "structure": {"cell": {"a": 6.805, "b": 11.065, "c": 8.504}, "sites": [["Rb", "4a", 0, 0, 0], ["Cd", "4c", 0, 0.3084, 0.25], ["Hf", "4c", 0, 0.694, 0.25], ["F", "4c", 0, 0.5106, 0.25], ["F", "8f", 0, 0.2954, 0.5142], ["F", "8g", 0.1768, 0.8492, 0.25], ["F", "8g", 0.2058, 0.142, 0.25]], "relaxed_in": "r²SCAN", "starting_structure": "a calculated one from the Materials Project"}, "values": {"mean_charges_e": {"Rb": 0.93, "Cd": 1.55, "Hf": 2.92, "F": -0.77}, "mean_basin_volumes_Å3": {"Rb": 26.7, "Cd": 13.7, "Hf": 9.4, "F": 15.3}}, "ground_state": {"method": "r²SCAN", "program": "our DFT code", "energy_above_hull_meV_per_atom": 0, "magnetic_order": "none"}, "run_times": {"this_property": ["Our DFT code, r²SCAN single point with Bader charges (20 atoms, 144 k-points): 53 s on 4 vCPUs (Intel Xeon)."]}}